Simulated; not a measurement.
{"formula": "LiO2", "space_group": "Pbca", "property": "band gap under pressure", "method": {"name": "r²SCAN, from cells of slightly less and more volume with the shape and atoms relaxed, at 0 K", "program": "dft", "known_error": "In our tests of r²SCAN on nine mostly stiff crystals without moments, the gap's dE/d ln V was on average 1.0 eV from the measured one and its dE/dP 7 meV per GPa, though a soft crystal's error per GPa can be many times that."}, "caution": "Some of these results are doubtful; see the notes after them.", "values": {"gap_slope_with_pressure_meV_per_GPa": -2.8, "gap_slope_with_log_volume_eV": 0.16, "least_direct_gap_slope_with_log_volume_eV": 0.16, "hydrostatic_bulk_modulus_GPa": 57.0}, "structure": {"cell": {"a": 5.138, "b": 5.957, "c": 7.368}, "sites": [["Li", "8c", 0.0873, 0.2008, 0.12], ["O", "8c", 0.0888, -0.0059, 0.3374], ["O", "8c", 0.242, 0.0402, 0.4774]], "relaxed_in": "r²SCAN", "starting_structure": "a guess, made by putting other elements into another crystal's structure, and relaxing or resizing it with learned potentials"}, "ground_state": {"method": "r²SCAN", "program": "dft", "energy_above_hull_meV_per_atom": 97, "band_gap_eV": 0.52, "magnetic_order": "none"}, "notes_on_the_results": {"notes": ["With 2% less and more volume (steps of 0.02 in ln V), and the shape and atoms relaxed, the pressure changes by +1.20 and −1.08 GPa, which is a bulk modulus of 57.0 GPa. Each 1% of volume changes a by 0.43%, b by 0.32% and c by 0.26%.", "The r²SCAN gap changes by −3 meV when squeezed and by +3 meV when stretched, so dE/d ln V is 0.16 eV and dE/dP is −2.8 meV per GPa.", "The gap stays direct, so the least direct gap has nearly the same slope.", "A slope of under 1 eV in the volume is within the method's error, so even its sign is unsure.", "The remaining notes are on the crystal's structure and ground state.", "Another structure of this formula, one from the Materials Project in space group Pnnm, lies 56 meV per atom below the crystal.", "At its size, the gap in r²SCAN is typically 20 to 40% too narrow, by our tests, and can be under half the real one."]}, "run_times": {"this_property": ["r²SCAN relaxation in a fixed cell, 6 runs (24 atoms, 180 k-points): from 10 s (1 step) to 24 s (6 steps) on 16 vCPUs (Intel Xeon), summing to 1.8 min.", "r²SCAN single point with band energies, 3 runs (24 atoms): from 7 s (120 k-points, bands at 54 k-points) to 8 s (96 k-points, bands at 40 k-points) on 16 vCPUs (Intel Xeon), summing to 23 s.", "Together these used 34 vCPU-minutes."]}}